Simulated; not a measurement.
{"formula": "SrAgCu2F8", "space_group": "I-4", "property": "a calculation that gave no result", "of": {"calculation": "magnetocrystalline anisotropy", "settings": {"functional": "r2SCAN", "self-consistent": true}}, "method": {"name": "magnetocrystalline anisotropy, for the crystal as relaxed in r²SCAN+U (U = 3 eV on Cu)", "program": "dft"}, "notes": ["The remaining notes are on the crystal's structure and ground state.", "r²SCAN+U can choose the wrong magnetic order, or give one to a crystal that really has none.", "Where Cu is beyond divalent, the gap and the moments can be false: r²SCAN with a U gave both to LaCuO₃, whose films are paramagnetic metals (Wang et al., arXiv:2504.07369, 2025)."], "caution": "The crystal's structure or ground state is in some doubt; see the notes after the results.", "structure": {"cell": {"a": 5.506, "c": 10.65}, "sites": [["Ag", "2a", 0, 0, 0], ["Sr", "2c", 0, 0.5, 0.25], ["Cu", "2b", 0, 0, 0.5], ["Cu", "2d", 0, 0.5, 0.75], ["F", "8g", 0.1346, 0.2036, 0.8], ["F", "8g", 0.1663, 0.7095, 0.4577]], "relaxed_in": "r²SCAN+U (U = 3 eV on Cu)", "starting_structure": "a calculated one from the Alexandria database"}, "ground_state": {"method": "r²SCAN+U", "program": "dft", "energy_above_hull_meV_per_atom": 115, "magnetic_order": "ferrimagnetic", "kind_of_order_is_decided_in_this_method": false}, "notes_on_the_results": {"notes": ["The anisotropy is not settled, since with spin–orbit coupling it is left with under 0.1 eV of gap. The finest k-mesh has 245 points, with a smearing of 0.1 eV.", "The remaining notes are on the crystal's structure and ground state.", "The magnetic order is undecided, since the lowest states are too close to rank with confidence.", "The crystal has moments on Ag, which has no U, and in our tests on such compounds the gap in r²SCAN+U was typically a third of HSE06's."]}, "run_times": {"this_calculation": ["r²SCAN single point with force-theorem magnetic anisotropy, stopped by an error (12 atoms, 5×5×5 k-mesh, spin-polarised): 41 s on 16 vCPUs (Intel Xeon).", "r²SCAN single point, 2 runs (12 atoms, spin-polarised): 38 s (5×5×5 k-mesh) and 43 s (245 k-points) on 4 vCPUs (AMD EPYC).", "pymatgen, Ewald sums of magnetic dipoles: 1 s on 4 vCPUs (Intel Xeon).", "r²SCAN+SOC single point (12 atoms, 245 k-points): 70 s on 16 vCPUs (AMD EPYC).", "Together these used 35 vCPU-minutes."]}}